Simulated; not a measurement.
{"formula": "CdAs2O6", "space_group": "P-31m", "property": "refractive index and optical absorption", "method": {"name": "r²SCAN by independent particles, moved to HSE06's gap, without excitons, local fields, phonons or spin–orbit coupling", "program": "dft", "known_error": "In our tests on 54 crystals with direct gaps over 1.2 eV, it missed the refractive index measured below the gap by 3% on average, while Abbe numbers were about a quarter too high, and absorption near the edge was often only half the measured."}, "notes": ["Coordinates of k are in the reciprocal axes of the conventional cell.", "The remaining notes are on the crystal's structure and ground state.", "The gap in r²SCAN is typically 20 to 30% too narrow, by our tests."], "structure": {"cell": {"a": 4.845, "c": 4.903}, "sites": [["Cd", "1a", 0, 0, 0], ["As", "2d", "1/3", "2/3", 0.5], ["O", "6k", 0.3757, 0, 0.2915]], "relaxed_in": "r²SCAN", "starting_structure": "a measured one from the Crystallography Open Database"}, "values": {"refractive_index_at_long_wavelengths": 1.89, "electronic_permittivity": 3.59, "refractive_index_at_589_nm": 1.92, "refractive_index_at_589_nm_by_polarisation": {"across c": 1.94, "along c": 1.89}, "birefringence_at_long_wavelengths": 0.05, "birefringence_at_589_nm": 0.052, "abbe_number": 46, "onset_of_direct_absorption_at_1_per_μm_eV": 4.7, "onset_above_band_gap_eV": 0.5, "onset_of_direct_absorption_at_10_per_μm_eV": 5.7, "direct_absorption_at_589_nm_per_μm": 0, "efficiency_of_an_ideal_solar_cell_0.5_μm_thick_by_direct_absorption_percent": 0.0}, "ground_state": {"method": "r²SCAN", "program": "dft", "energy_above_hull_meV_per_atom": 0, "magnetic_order": "none"}, "notes_on_the_results": {"notes": ["Every transition is moved up by 1.20 eV, which makes the least direct gap 4.64 eV, as in HSE06. The band gap in HSE06 is 4.20 eV, and without phonons nothing is absorbed between the two.", "The transition across r²SCAN's least direct gap, at a point near k = (0.02, 0.02, 0), is weak: its Kane energy 2|p|²/m is 0.73 eV, as a mean over polarisations (0.07 across c and 2.1 along c). The first transition at that point whose mean Kane energy is 1 eV or more lies 0.15 eV higher.", "Some polarisation reaches 1 per μm at 4.64 eV, and at 4.87 eV all of them do, a spread of 0.23 eV. By axis, it is first reached at 4.87 eV across c and 4.64 eV along c.", "Up to 12 eV, the mean ε₂, smoothed, has peaks of 2.2 at 7.2 eV, 2.3 at 8.7 eV and 4.1 at 10.7 eV.", "The onsets share the error of HSE06's gap. In our tests on crystals other than halides to which it gave 4 to 6 eV, HSE06 missed 14 measured band gaps by 0.4 eV on average, nearly always too narrow, and 28 edges of absorption by as much, either way."]}, "run_times": {"this_property": ["HSE06 single point with band energies (9 atoms, 4×4×4 k-mesh, bands at 4 k-points): 8 s on 16 vCPUs (AMD EPYC).", "r²SCAN single point with independent-particle optics, 2 runs (9 atoms, 6×6×6 k-mesh): 6 s (1 k-point for the optics, 14 empty bands) and 3.3 min (24 empty bands) on 4 vCPUs (AMD EPYC).", "Together these used 16 vCPU-minutes."]}}